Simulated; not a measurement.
{"material": "amorphous SiO₂/largely crystalline HfO₂ with an oxide layer of 75% Ho and 25% Ba", "family": "dipole layers between amorphous silica and largely crystalline hafnia", "design": {"dopant": "Ba", "codopant": "Ho", "share": 75}, "added_cations_1e14_per_cm2": {"Ba": 1.81, "Ho": 5.44}, "method": "Learned potentials made this structure. NEP89 quenched the two films, and PET-MAD relaxed them, and then, with every mass set to 25 u, melted the middle of the stack at 5000 K, held it at 3200 K for 4.5 ps, cooled it to 1400 K in 9 ps and then to 100 K, and relaxed it. r²SCAN in our DFT code at 500 eV (PAW, Γ point, dipole correction) then relaxed it for up to 12 steps, towards 0.12 eV/Å. Atoms tagged 0 stayed where the potentials put them, and those tagged 2 moved as one body. The undoped stacks' and crystalline oxides' values were calculated beforehand in our DFT code, with the same PAW files. A threshold shift is the vacuum step of a blank, which is the same stack with a layer of HfO₂, less this stack's. The learned potential is poor for open 4f shells, so it melted Y in place of Ho, and only the DFT relaxation tells the two apart. There Ho is trivalent, with its 4f electrons held in the core, so their levels are left out of the gap.", "check_against_measurements": "This method missed its check: for six elements, differences between mean shifts were 0.32 V off, where 0.25 was allowed and predicting no change gives 0.44. That supports a large change's direction, and not its size. The other quantities are unchecked. No measured shift was compared for Ba. No measured shift was compared for Ho.", "limits": "There is no silicon channel, gate metal or fixed charge, and the layer was put at the interface by hand. The potentials have no explicit long-range electrostatics. PET-MAD's energies favour large dipoles more than r²SCAN's do, so it probably exaggerates differences between layers. The slab's free faces can set its gap. The melt's height is fixed by an assumed volume for each oxide, which the added thickness mostly repeats.", "note": "This is one small glass. Its step scatters from glass to glass by 0.6 to 1.2 V, depending on the layer, so only the mean of many is a prediction. A state's shares are as our DFT code divides it among the atoms, and another division would give other shares.", "caution": "Some of these results are doubtful; see the notes after them.", "zero_of_the_shifts": "The blank only adds HfO₂ to HfO₂, which should shift nothing, yet its vacuum step lies 0.26 ± 0.05 V from that of the stack with no layer, for an unknown cause. So the zero of these shifts is unsure by about that much, and those from the blank were mostly more negative than the measured ones.", "threshold_shift_of_all_cells_V": {"mean": -0.553, "standard_error": 0.078, "cells": 128, "mean_from_the_stack_with_no_layer": -0.289}, "r2SCAN": {"vacuum_step_hafnia_less_silica_eV": -1.943, "slab_gap_eV": 3.807, "highest_filled_state_shares": {"Si": 0.03, "O": 0.95, "Hf": 0.0, "Ba": 0.0, "Ho": 0.01}, "lowest_empty_state_shares": {"Si": 0.0, "O": 0.39, "Hf": 0.61, "Ba": 0.0, "Ho": 0.0}, "threshold_shift_V": 0.702, "largest_force_left_eV_per_angstrom": 0.281, "dopants": {"Ba": {"effective_coordination_number": 6.66, "oxygen_bond_angstrom": 2.79, "share_of_its_oxygens_on_Si": 0.8, "share_of_its_oxygens_on_Hf": 0.4}, "Ho": {"effective_coordination_number": 4.95, "oxygen_bond_angstrom": 2.208, "share_of_its_oxygens_on_Si": 0.52, "share_of_its_oxygens_on_Hf": 0.56}}, "Si_O_Si_bridges": 39, "oxygens_on_one_Si": 18, "O_O_bonds": 0}, "structure_from_the_learned_potentials": {"cell_angstrom": [10.5, 10.5, 29.0], "elements": "Si Si O O O O Si Si O Si Si Si O O Si O O O O O Si Si Si O Si Si O O Si Si O Si O O O O O Si Si O O O O O O O O O O O Si O Si O O O Si O O O Si O O O O O O O O Si Si O O O O O Hf Hf Hf O O O Hf O O O O O Hf O Hf O Hf O O O O Hf O O Hf O Hf Hf Hf O O Hf Hf O Hf O O O O O Hf O O O O O Hf Hf Hf O Hf O Hf O O O O O O Hf O O O O O Hf O Hf Ba O O O O O O Ho Ho Ho O Ho O Ho O Ho O Ba O", "tags": "1110111010001000001010101001111100010000111001100100101001011110011001011121111112121222212121211222122211121122221211122121211222111122222211211111111111111111111", "positions_angstrom": [[4.473, 8.998, 15.136], [8.049, 1.16, 9.026], [1.995, 5.59, 9.454], [2.651, 1.291, 7.065], [1.552, 0.542, 18.263], [0.836, 9.448, 13.815], [4.955, 8.417, 12.165], [8.625, 1.405, 5.955], [5.191, 6.841, 11.738], [2.862, 2.906, 6.995], [1.826, 6.92, 8.348], [10.411, 3.842, 5.906], [1.031, 7.214, 12.587], [6.499, 3.457, 7.229], [7.624, 4.631, 7.273], [4.256, 3.054, 6.074], [7.015, 5.874, 6.449], [8.949, 10.359, 5.533], [5.202, 10.413, 14.846], [7.37, 8.236, 5.407], [0.718, 7.828, 14.072], [3.783, 0.12, 7.102], [2.302, 4.018, 9.758], [3.461, 9.398, 6.071], [7.791, 8.334, 11.587], [7.291, 8.768, 8.613], [8.755, 1.414, 7.599], [6.143, 5.404, 13.585], [9.565, 3.424, 14.973], [7.692, 3.913, 10.09], [9.051, 9.243, 11.831], [3.92, 2.347, 11.899], [2.096, 7.242, 5.202], [6.136, 8.044, 7.723], [7.091, 1.838, 5.469], [5.248, 2.566, 12.815], [9.135, 4.276, 6.818], [0.604, 6.722, 5.689], [6.324, 7.329, 6.26], [3.176, 3.6, 8.454], [3.244, 3.72, 11.128], [1.776, 7.06, 15.086], [7.169, 2.411, 9.629], [7.843, 4.937, 8.836], [9.776, 2.42, 5.324], [6.472, 9.066, 12.313], [1.334, 8.085, 9.296], [1.421, 3.504, 6.489], [3.222, 7.095, 7.525], [7.482, 8.046, 10.017], [3.409, 7.758, 6.047], [8.639, 8.682, 7.654], [6.494, 5.877, 12.115], [4.869, 7.239, 5.538], [4.192, 9.117, 10.96], [10.0, 7.893, 5.424], [8.78, 8.806, 6.006], [1.956, 10.452, 10.678], [7.026, 10.352, 8.861], [7.821, 6.826, 12.2], [10.196, 2.39, 10.755], [6.657, 4.648, 11.09], [0.982, 3.054, 9.967], [5.224, 0.85, 6.878], [3.758, 9.966, 8.563], [9.108, 3.62, 10.809], [2.89, 1.964, 13.142], [0.204, 5.249, 5.069], [0.657, 6.54, 7.307], [3.46, 10.353, 10.162], [5.748, 2.313, 6.357], [9.372, 1.135, 10.004], [6.437, 2.472, 15.695], [6.204, 0.725, 18.208], [7.981, 2.476, 23.926], [9.29, 9.259, 19.583], [7.713, 5.829, 18.585], [4.932, 4.048, 19.764], [5.216, 7.892, 19.724], [3.58, 4.512, 18.276], [4.573, 4.58, 15.513], [2.731, 5.981, 23.919], [0.013, 7.652, 19.744], [10.422, 2.479, 23.869], [0.815, 4.217, 18.004], [7.983, 5.975, 23.921], [2.724, 9.48, 23.923], [10.376, 7.732, 21.912], [9.127, 7.728, 23.498], [8.029, 9.634, 16.594], [6.54, 9.476, 22.398], [0.824, 2.498, 20.12], [9.128, 0.725, 23.501], [1.123, 5.949, 20.302], [7.654, 4.223, 22.109], [6.79, 7.804, 18.459], [9.084, 6.201, 20.024], [3.874, 0.727, 23.499], [5.126, 0.726, 21.914], [7.656, 0.724, 22.113], [2.284, 2.81, 18.078], [5.127, 7.725, 21.912], [3.874, 7.729, 23.496], [3.877, 4.228, 23.5], [0.094, 0.535, 19.682], [6.362, 9.578, 20.284], [9.842, 1.826, 15.018], [1.291, 5.981, 22.393], [7.7, 9.803, 18.474], [1.102, 7.785, 18.02], [6.541, 5.975, 22.397], [7.655, 7.727, 22.11], [5.126, 4.226, 21.916], [10.378, 0.727, 21.913], [1.207, 9.358, 20.284], [10.423, 5.98, 23.866], [4.829, 5.841, 16.958], [3.722, 2.285, 19.518], [6.219, 2.517, 20.248], [2.404, 7.731, 22.104], [2.406, 0.73, 22.107], [3.926, 9.607, 19.432], [6.54, 2.473, 22.399], [6.858, 4.299, 15.074], [1.288, 9.481, 22.393], [8.93, 1.059, 18.671], [5.052, 0.772, 19.812], [10.419, 9.481, 23.868], [1.291, 2.479, 22.395], [2.729, 2.48, 23.924], [6.105, 4.389, 18.166], [9.09, 6.74, 17.437], [8.662, 3.921, 16.29], [5.991, 5.954, 20.182], [5.165, 9.476, 23.866], [9.128, 4.224, 23.496], [5.171, 2.476, 23.872], [5.173, 5.98, 23.872], [7.976, 9.476, 23.931], [2.405, 4.229, 22.109], [2.729, 2.22, 16.308], [10.363, 4.384, 19.801], [10.377, 4.225, 21.91], [2.528, 9.155, 18.003], [7.65, 1.078, 13.33], [3.967, 7.314, 18.263], [10.479, 1.801, 12.212], [9.784, 7.41, 14.797], [4.169, 1.25, 10.705], [4.117, 8.44, 13.565], [8.574, 3.99, 19.029], [1.038, 1.084, 13.908], [4.424, 1.984, 14.963], [7.561, 2.516, 17.753], [8.363, 3.667, 13.854], [0.392, 5.981, 16.409], [3.225, 9.338, 16.168], [7.845, 7.737, 15.787], [0.389, 4.335, 14.896], [0.652, 8.853, 11.159], [5.298, 7.73, 15.771], [3.02, 5.568, 13.338], [6.839, 5.845, 16.449]]}, "structure_after_r2SCAN": {"cell_angstrom": [10.5, 10.5, 29.0], "elements": "Si Si O O O O Si Si O Si Si Si O O Si O O O O O Si Si Si O Si Si O O Si Si O Si O O O O O Si Si O O O O O O O O O O O Si O Si O O O Si O O O Si O O O O O O O O Si Si O O O O O Hf Hf Hf O O O Hf O O O O O Hf O Hf O Hf O O O O Hf O O Hf O Hf Hf Hf O O Hf Hf O Hf O O O O O Hf O O O O O Hf Hf Hf O Hf O Hf O O O O O O Hf O O O O O Hf O Hf Ba O O O O O O Ho Ho Ho O Ho O Ho O Ho O Ba O", "tags": "1110111010001000001010101001111100010000111001100100101001011110011001011121111112121222212121211222122211121122221211122121211222111122222211211111111111111111111", "positions_angstrom": [[4.21, 8.825, 14.822], [8.064, 1.139, 9.023], [1.981, 5.603, 9.46], [2.651, 1.291, 7.065], [1.235, 0.288, 17.747], [0.671, 9.532, 13.829], [4.912, 8.33, 11.985], [8.625, 1.405, 5.955], [5.158, 6.812, 11.398], [2.862, 2.906, 6.995], [1.826, 6.92, 8.348], [10.411, 3.842, 5.906], [0.933, 7.489, 12.262], [6.499, 3.457, 7.229], [7.624, 4.631, 7.273], [4.256, 3.054, 6.074], [7.015, 5.874, 6.449], [8.949, 10.359, 5.533], [5.005, 10.195, 14.519], [7.37, 8.236, 5.407], [0.566, 7.914, 13.793], [3.783, 0.12, 7.102], [2.257, 4.013, 9.714], [3.461, 9.398, 6.071], [7.783, 8.239, 11.558], [7.291, 8.768, 8.613], [8.755, 1.414, 7.599], [5.996, 5.578, 13.418], [9.173, 3.273, 14.684], [7.69, 3.872, 10.055], [8.955, 9.24, 11.839], [3.865, 2.371, 11.846], [2.096, 7.242, 5.202], [6.136, 8.044, 7.723], [7.091, 1.838, 5.469], [5.107, 2.717, 12.866], [9.135, 4.276, 6.818], [0.604, 6.722, 5.689], [6.324, 7.329, 6.26], [3.176, 3.6, 8.454], [3.178, 3.723, 11.088], [1.599, 7.002, 14.729], [7.182, 2.383, 9.59], [7.843, 4.937, 8.836], [9.776, 2.42, 5.324], [6.441, 8.831, 12.378], [1.34, 8.142, 9.226], [1.421, 3.504, 6.489], [3.222, 7.095, 7.525], [7.474, 8.015, 9.992], [3.409, 7.758, 6.047], [8.639, 8.682, 7.654], [6.404, 5.852, 11.915], [4.869, 7.239, 5.538], [4.352, 9.235, 10.836], [10.0, 7.893, 5.424], [8.78, 8.806, 6.006], [2.025, 10.524, 10.638], [7.026, 10.352, 8.861], [7.809, 6.697, 12.081], [10.191, 2.38, 10.735], [6.577, 4.548, 11.014], [0.951, 3.048, 9.897], [5.224, 0.85, 6.878], [3.758, 9.966, 8.563], [9.114, 3.615, 10.755], [2.818, 1.776, 12.957], [0.204, 5.249, 5.069], [0.657, 6.54, 7.307], [3.519, 10.438, 10.122], [5.748, 2.313, 6.357], [9.41, 1.081, 9.981], [6.114, 2.165, 15.436], [5.937, 0.375, 17.634], [7.735, 2.214, 23.359], [9.012, 8.99, 18.969], [7.426, 5.504, 17.919], [4.638, 3.775, 19.22], [4.978, 7.612, 19.196], [3.228, 4.247, 17.822], [4.194, 4.328, 15.064], [2.485, 5.718, 23.353], [-0.263, 7.4, 19.215], [10.176, 2.216, 23.302], [0.491, 4.031, 17.472], [7.737, 5.712, 23.354], [2.478, 9.217, 23.356], [10.13, 7.469, 21.345], [8.881, 7.465, 22.932], [7.68, 9.239, 15.892], [6.294, 9.213, 21.832], [0.566, 2.254, 19.528], [8.882, 0.462, 22.934], [0.86, 5.706, 19.764], [7.407, 3.96, 21.542], [6.522, 7.507, 17.924], [8.828, 5.964, 19.352], [3.628, 0.465, 22.932], [4.88, 0.464, 21.347], [7.41, 0.461, 21.546], [1.925, 2.593, 17.634], [4.881, 7.463, 21.345], [3.628, 7.466, 22.929], [3.631, 3.966, 22.934], [-0.231, 0.271, 19.107], [6.141, 9.311, 19.725], [9.551, 1.718, 14.94], [1.045, 5.718, 21.826], [7.425, 9.466, 17.798], [0.806, 7.522, 17.508], [6.295, 5.712, 21.831], [7.408, 7.465, 21.544], [4.88, 3.964, 21.349], [10.132, 0.465, 21.346], [0.946, 9.109, 19.714], [10.177, 5.717, 23.299], [4.483, 5.633, 16.461], [3.475, 1.975, 18.922], [5.976, 2.233, 19.661], [2.158, 7.469, 21.538], [2.16, 0.468, 21.54], [3.659, 9.336, 18.994], [6.294, 2.211, 21.832], [6.405, 3.95, 14.574], [1.042, 9.218, 21.827], [8.639, 0.746, 18.048], [4.815, 0.478, 19.253], [10.172, 9.218, 23.301], [1.045, 2.217, 21.829], [2.483, 2.217, 23.358], [5.771, 4.097, 17.634], [8.742, 6.471, 16.748], [8.164, 3.777, 15.916], [5.747, 5.67, 19.638], [4.919, 9.213, 23.299], [8.882, 3.962, 22.929], [4.925, 2.213, 23.306], [4.927, 5.717, 23.305], [7.73, 9.214, 23.364], [2.159, 3.967, 21.542], [2.269, 1.987, 15.824], [10.058, 4.166, 19.248], [10.131, 3.963, 21.344], [2.224, 8.911, 17.618], [7.566, 0.556, 13.618], [3.64, 7.05, 17.838], [10.516, 1.814, 12.176], [9.63, 7.346, 14.366], [4.244, 1.339, 10.633], [3.893, 8.277, 13.247], [8.257, 3.708, 18.597], [0.914, 1.136, 13.97], [4.144, 1.707, 14.746], [7.215, 2.251, 17.369], [8.013, 3.325, 13.506], [0.156, 5.882, 15.913], [2.997, 9.257, 15.839], [7.56, 7.307, 15.064], [-0.045, 4.217, 14.524], [0.509, 9.1, 10.894], [4.925, 7.498, 15.425], [2.799, 5.68, 12.882], [6.445, 5.587, 15.951]]}, "notes_on_the_results": {"known_limit": "Where our DFT code holds a lanthanide's 4f shell in the core, it uses pslibrary's PAW files with an added f projector. That projector was set by agreement with VASP, so a repeat in VASP isn't wholly independent. "}, "run_times": ["melt and quench of 2 cells with the learned potential PET-MAD, 64 runs (163 atoms): 2,783 to 5,676 s each on 4 vCPUs (AMD EPYC, Intel Xeon).", "r²SCAN relaxation in our DFT code, 128 runs (163 atoms): 131 to 1,271 s each on 16 vCPUs (AMD EPYC, Intel Xeon).", "HSE06 single point in our DFT code, 4 runs (163 atoms): 660 to 1,453 s each on 16 vCPUs (Intel Xeon)."]}